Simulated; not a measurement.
{"formula": "MgTaV2O6", "space_group": "P1", "property": "a calculation that gave no result", "of": {"calculation": "a slab", "settings": {"faces": 3, "most_electrons": 3000, "hybrid_electrons": 1200, "states": true, "thickness": 12, "hybrid": true}, "face": "(1 0 0)", "cut": "1 of 2"}, "method": {"name": "a slab, for the crystal as relaxed in r²SCAN+U (U = 1 eV on V)", "program": "dft"}, "notes": ["The remaining notes are on the crystal's structure and ground state.", "In our tests on oxides, the gap in r²SCAN with a U missed measured ones by 0.5 eV on average, and was about as often too wide as too narrow.", "r²SCAN+U can choose the wrong magnetic order, or give one to a crystal that really has none.", "With a U, an order of the d orbitals can distort a crystal far more than it really does."], "caution": "Some of these results are doubtful; see the notes after them.", "structure": {"cell": {"a": 5.128, "b": 5.149, "c": 5.522, "alpha": 62.7, "beta": 89.69, "gamma": 60.25}, "sites": [["Mg", "1a", 0, 0, 0], ["Ta", "1a", 0.502, 0.9885, 0.5125], ["V", "1a", 0.2045, 0.5867, 0.6146], ["V", "1a", 0.7043, 0.5929, 0.1075], ["O", "1a", 0.121, 0.0919, 0.3179], ["O", "1a", 0.3077, 0.0791, 0.8108], ["O", "1a", 0.4287, 0.455, 0.3192], ["O", "1a", 0.6128, 0.4913, 0.8163], ["O", "1a", 0.7902, 0.785, 0.3194], ["O", "1a", 0.897, 0.7876, 0.8185]], "relaxed_in": "r²SCAN+U (U = 1 eV on V)", "starting_structure": "a calculated one from the Alexandria database"}, "ground_state": {"method": "r²SCAN+U", "program": "dft", "energy_above_hull_meV_per_atom": 32, "magnetic_order": "antiferromagnetic"}, "notes_on_the_results": {"notes": ["Those differ slightly, which adds to the error of any difference between the runs, and can by itself fail a check.", "The slab of (1 0 0) gave no values. A run needed more time or memory than it was given.", "The remaining notes are on the crystal's structure and ground state.", "The crystal's relaxation began in space group R3 with 10 atoms in the primitive cell, and didn't keep that symmetry.", "Against the structure on which the magnetic orders were first compared, the lowest one's relaxation strains the crystal by up to 1.1%."]}, "run_times": {"this_calculation": ["The learned potential PET-OMat, first guess at the structure, which DFT may not use (20 atoms): 10 s on 4 vCPUs (Intel Xeon).", "The learned potential PET-OMat, screening and relaxations of candidate slabs, 4 runs: from 75 s (at most 96 atoms, 1 face) to 4.7 min (at most 96 atoms, 13 faces) on 16 vCPUs, summing to 12 min.", "r²SCAN+U single point, with its SCF unconverged, 2 runs (24 k-points, spin-polarised, cell with vacuum): 81 min (100 atoms) and 3.2 h (120 atoms) on 32 vCPUs (Intel Xeon).", "r²SCAN+U single point, with its SCF unconverged (60 atoms, 36 k-points, spin-polarised, cell with vacuum): 53 min on 16 vCPUs (AMD EPYC).", "r²SCAN+U single point, out of memory, 3 runs (spin-polarised, cell with vacuum): from 12 s (100 atoms, 24 k-points) to 21 s (120 atoms, 24 k-points) on 32 vCPUs (Intel Xeon), summing to 51 s.", "r²SCAN+U single point, 2 runs (24 k-points, spin-polarised, cell with vacuum): 39 min (100 atoms) and 2.2 h (120 atoms) on 32 vCPUs (Intel Xeon).", "r²SCAN+U single point, 11 runs (spin-polarised): from 22 s (20 atoms, 192 k-points) to 50 min (100 atoms, 60 k-points, cell with vacuum) on 16 vCPUs, summing to 99 min.", "r²SCAN+U single point, 2 runs (120 atoms, 60 k-points, spin-polarised, cell with vacuum): 7.4 to 60 min each on 32 vCPUs (AMD EPYC).", "r²SCAN+U single point, unfinished (60 atoms, 36 k-points, spin-polarised, cell with vacuum): 5.0 h on 32 vCPUs (Intel Xeon).", "r²SCAN+U relaxation in a fixed cell, 9 runs (spin-polarised): from 49 s (20 atoms, 162 k-points, 6 steps) to 30 min (100 atoms, 28 k-points, cell with vacuum, 17 steps) on 16 vCPUs, summing to 1.9 h.", "r²SCAN+U relaxation in a fixed cell (120 atoms, 28 k-points, spin-polarised, cell with vacuum, 13 steps): 52 min on 32 vCPUs (Intel Xeon).", "r²SCAN+U single point with band energies, 2 runs (spin-polarised): 19 s (20 atoms, 108 k-points, bands at 1 k-point) and 12 min (100 atoms, 60 k-points, bands at 22 k-points, cell with vacuum) on 16 vCPUs (AMD EPYC).", "r²SCAN+U single point with band energies (20 atoms, 32 k-points, bands at 1 k-point, spin-polarised): 24 s on 4 vCPUs (Intel Xeon).", "HSE06 single point with band energies (20 atoms, 32 k-points, bands at 2 k-points, spin-polarised): 60 s on 16 vCPUs (AMD EPYC).", "HSE06 single point, unfinished (60 atoms, 8 k-points, spin-polarised, cell with vacuum): 20 h on 16 vCPUs (AMD EPYC).", "Together these used 858 vCPU-hours."]}}